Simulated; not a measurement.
{"formula": "DyAl3Cl12", "space_group": "P3_112", "property": "point defect", "of": {"defect": "Al vacancy", "site_is_one_of": [["Al", "3b", 0.9286, 0.0714, "5/6"], ["Al", "6c", 0.0305, 0.4434, 0.2653]]}, "method": {"name": "r²SCAN+rVV10 supercell at one k-point, searched from several starting structures in PBEsol, corrected for its size, and set against HSE06's band edges", "program": "VASP 6.6.1, with our DFT code for the band edges and the permittivity, and pydefect 0.10.1 for the correction"}, "notes": ["Only the nearest neighbours are listed, so longer bonds may be left out.", "The remaining notes are on the crystal's structure and ground state.", "Dy is calculated as trivalent, with its 4f electrons held in the core, so their moment and levels are left out. Its PAW file is pslibrary's, regenerated with an added f projector that was set by agreement with VASP.", "The gap in r²SCAN+rVV10 is usually too narrow, but the 4f levels that are left out, above all Pr's and Tb's, can really lie inside a wide gap, and make the real one narrower still."], "caution": "Some of these results are doubtful; see the notes after them.", "values": {"stable_charges": null, "transition_levels": null, "formation_energy_with_fermi_level_at_valence_band_top_eV": null, "formation_energy_with_fermi_level_in_mid_gap_eV": null}, "structure": {"cell": {"a": 10.331, "c": 15.305}, "sites": [["Dy", "3a", 0.1689, 0.8311, "1/3"], ["Al", "3b", 0.9286, 0.0714, "5/6"], ["Al", "6c", 0.0305, 0.4434, 0.2653], ["Cl", "6c", 0.0092, 0.1754, 0.5147], ["Cl", "6c", 0.0208, 0.4775, 0.6087], ["Cl", "6c", 0.1589, 0.3401, 0.2846], ["Cl", "6c", 0.1616, 0.5028, 0.8041], ["Cl", "6c", 0.2796, 0.1297, 0.3849], ["Cl", "6c", 0.5007, 0.1808, 0.8753]], "relaxed_in": "r²SCAN+rVV10", "starting_structure": "a measured one from the Crystallography Open Database"}, "ground_state": {"method": "r²SCAN+rVV10", "program": "our DFT code", "energy_above_hull_meV_per_atom": 39, "magnetic_order_without_4f_moments": "none"}, "notes_on_the_results": {"notes": ["Charges from +1 to −3 were calculated, in a supercell of 48 atoms whose images lie 10.3 Å apart. There, at one mean-value k-point, away from Γ, VASP relaxed 30 defect structures with PBEsol, and then, with r²SCAN+rVV10, the best at each charge that the defect held. A relaxation stops, often at its first step in the second functional, once it is predicted to gain under 4 meV more in the first or 8 meV in the second, and that gain is counted. One that runs out of steps may have up to 50 meV left. The size correction (after Kumagai and Oba) uses a static permittivity taken as 3.9. In our DFT code's perturbation theory with r²SCAN a polar vibration is too near zero in frequency to fix the permittivity, and that vibration is taken as real and very soft.", "The band edges are HSE06's, by our DFT code, 5.7 eV apart. Aligned by the mean electrostatic potential, HSE06's valence-band top lies 0.61 eV below r²SCAN+rVV10's, and its conduction-band bottom 0.33 eV above r²SCAN+rVV10's, whose gap is 4.76 eV with the supercell's settings. The 4f electrons of Dy are held in the core, so any band edge, level or trapping that they would bring is left out. Unless it is said below, a deep level stays put while those edges move, so its depth changes by that edge's shift.", "The defect's levels aren't settled, since at a charge of +1 and −3 the whole cell rearranged. Started from the same rearrangement, the perfect supercell gains nothing that matters in PBEsol, so the rearrangement is the defect's own, and reaches too far for this cell.", "The study goes on without counting those runs of the defect, so none of the numbers below is settled. That leaves no calculated state at a charge of +1, though one there may be stable. It may lie far lower, so any formation energy below may be far too high, and any charge beyond those that were calculated is a guess. As the Fermi level rises through the gap, the defect's charge goes from 0 to −1, then −2, then −3. (0/−1) lies 1.86 eV above the valence-band top and 3.84 eV below the conduction-band bottom. (−1/−2) lies 2.83 eV above the valence-band top and 2.87 eV below the conduction-band bottom. (−2/−3) lies 3.60 eV above the valence-band top and 2.10 eV below the conduction-band bottom.", "At a charge of −3, its 4 nearest Cl (at first 2.15 Å away) move about 0.15 Å outwards. At a charge of −2, with one unpaired electron and 90% of the atoms' spin on two Cl, its 4 nearest Cl (at first 2.15 Å away) move by up to 0.4 Å outwards and 0.4 Å inwards. At a charge of −1, one Cl atom nearby moves 1.1 Å, and then has 1 Cl at 1.98 Å, while 3 other Cl atoms move 0.5 to 1.1 Å. At a charge of 0, with one unpaired electron and 95% of the atoms' spin on two Cl, one Cl atom nearby moves 2.0 Å, and then has 1 Cl at 2.13 Å, while one other Cl atom moves 1.1 Å.", "Formation energy, not settled: 3.01 eV with the Fermi level in mid-gap (4.02 eV at the valence-band top and −4.79 eV at the conduction-band bottom), under the conditions of growth that favour the defect most, with a chemical potential, counted from the element at 0 K, of −3.82 eV for Al, in equilibrium with Cl₂ gas at 1000 K and 1 bar and solid AlCl₃ from the Materials Project. Under the conditions that favour it least, it costs 3.82 eV more. Where the energy is below zero, the defect would form until it had moved the Fermi level. The competing phases have Dy only as trivalent, so a real phase with another valence could raise the defect's least cost. These energies put the crystal 39 meV per atom above its competing phases of other formulas, so it is taken as level with them, which narrows the chemical potentials' range or fixes them.", "At a charge of −1 the defect can capture an electron from the conduction-band bottom, which frees 2.87 eV. Its luminescence isn't settled, since its levels aren't, so these numbers are only for information. The atoms then rearrange, by 21.5 amu^½ Å in mass-weighted distance, and give 3.17 eV to phonons, which is more than that, so it gives off no light. Of that relaxation, 0.30 eV is the correction for the cell's size, mostly for the ions' polarisation beyond it. The motion and its forces are only those within the cell. An atom moves by 1.5 Å or more, so that distance is too long if a like site lies nearer. By the forces that set off that motion, the phonons' mean energy is 33 meV, and so the Huang–Rhys factor is 97. The two states' parabolas cross 0.01 eV up, which is the classical barrier to capture without light. Any error in HSE06's gap passes into these energies.", "At a charge of +1, −1, −2 and −3 at least one starting structure didn't settle, or rearranged the whole cell, and is left out. It didn't settle on every site, so a lower one may have been missed. At a charge of −1 or above, the vacancy's holes can bond the anions around it in many ways. So further starting structures brought those anions together, or moved one towards the empty site. The most promising new structures, if any, were also relaxed in r²SCAN+rVV10, and count where it finds them clearly lower. A still lower one isn't ruled out.", "These further numbers aren't settled. States at a charge of +1 and −3 aren't counted, since the whole cell rearranged. If they are counted, then by r²SCAN+rVV10's own states, at +1, 0, −1, −2 and −3, (+1/0) lies 1.25 eV above the valence-band top, and (−1/−3) lies 2.66 eV above the valence-band top. The formation energy in mid-gap is then 2.64 eV, under the conditions of growth that favour the defect most.", "The remaining notes are on the crystal's structure and ground state.", "Its volume ends 5% smaller than in the measured structure from which it began. The calculation leaves out thermal and zero-point expansion."], "on_the_method": {"known_error": "This sort of defect wasn't checked systematically, but donors' levels deeper than 0.1 eV were 0.4 eV from measured ones on average, and anion vacancies' 0.6 eV; formation energies were 0.5 eV off for Schottky and Frenkel pairs, nearly all in halides, and a like calculation of neutral oxygen vacancies was 0.8 eV off."}}, "run_times": {"this_property": ["Our DFT code, r²SCAN single point (48 atoms, 12 k-points): 48 s on 4 vCPUs (AMD EPYC).", "Our DFT code, r²SCAN single point (48 atoms, 48 k-points): 26 s on 16 vCPUs (AMD EPYC).", "Our DFT code, r²SCAN single point with band energies, 3 runs (48 atoms): from 18 s (12 k-points, bands at 3 k-points) to 33 s (12 k-points, bands at 18 k-points) on 16 vCPUs (AMD EPYC), summing to 70 s.", "Our DFT code, HSE06 single point (48 atoms, 3 k-points): 2.0 min on 32 vCPUs (AMD EPYC).", "Our DFT code, r²SCAN DFPT Γ-point phonons, permittivity and Born charges with their ground state (48 atoms, 12 k-points): 90 min on 16 vCPUs (AMD EPYC).", "pydefect, finite-size charge corrections, 35 runs: 2 to 5 s each on 4 vCPUs, summing to 89 s.", "Its runs, timed or not, include those on the perfect crystal, and any on an element, but not those behind its hull of competing phases."]}}